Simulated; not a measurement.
{"formula": "Ca2IrPtGe4", "space_group": "Amm2", "property": "optical response and colour of a metal", "method": {"name": "r²SCAN", "program": "dft", "known_error": "In our tests on 21 metals, its reflectance near 633 nm missed the measured one by 4 percentage points in the median, but by 19 to 28 in copper, TiN and AuAl₂, and in an earlier test by 38 in VN."}, "notes": ["The spectrum is that of independent particles, without local fields or spin–orbit coupling. The free electrons' damping isn't calculated, but taken as 0.1 eV. The transitions between bands are smeared by 0.1 eV, and their lifetimes, which would smooth peaks and dips, are left out.", "A reflectance is a flat surface's at normal incidence, and the colour is that of its mirror reflection in daylight. They and ε are means over polarisations. The film is free-standing and has that mean ε, and the sunlight is AM1.5G. The sphere is far smaller than the wavelength, and a value for a range is a mean over photon energy.", "The lowest plasmon is taken as the first energy at which ε₁ rises through zero with an ε₂ under 2, or under 5 if that zero is sharp. The strongest peak of energy loss can lie far higher. Over 8 eV ε₁ often grazes zero, so the plasmon can be many eV wide, and another zero could have counted. Its energy hasn't been tested against measurement."], "structure": {"cell": {"a": 6.956, "b": 4.116, "c": 10.781}, "sites": [["Ca", "2a", 0, 0, 0], ["Ca", "2b", 0.5, 0, 0.1388], ["Ir", "2a", 0, 0, 0.2755], ["Pt", "2b", 0.5, 0, 0.8629], ["Ge", "4c", 0.1986, 0, 0.7183], ["Ge", "4c", 0.2936, 0, 0.4186]], "relaxed_in": "r²SCAN", "starting_structure": "a calculated one from the Open Quantum Materials Database"}, "values": {"unscreened_plasma_energy_of_free_electrons_eV": 4.68, "least_unscreened_plasma_energy_over_polarisations_eV": 4.07, "polarisation_of_plasmon_and_onset": "along b", "lowest_plasmon_eV": 16.51, "interband_onset_eV": null, "reflectance_percent": {"450 nm": 42, "550 nm": 43, "633 nm": 44, "650 nm": 44}, "permittivity_at_633_nm": {"ε1": 2.3, "ε2": 13}, "interband_ε2": {"0.5 eV": 39, "0.75 eV": 33, "1 eV": 26, "1.25 eV": 15, "1.5 eV": 12, "2 eV": 13, "3 eV": 11, "5 eV": 7.9}, "colour_CIELAB": {"L*": 72, "a*": 0, "b*": 2, "C*": 2}, "sunlight_absorbed_by_an_opaque_piece_percent": 46, "daylight_through_a_10_nm_film_percent": 33, "width_of_hyperbolic_range_eV": 0.0, "absorption_of_a_small_sphere_in_water_um2_per_um3": {"400 to 700 nm": 18, "700 to 1350 nm": 8.7}, "mean_interband_ε2_from_800_to_2500_nm": 24}, "ground_state": {"method": "r²SCAN", "program": "dft", "energy_above_hull_meV_per_atom": 64, "magnetic_order": "none"}, "notes_on_the_results": {"notes": ["The free electrons' plasma energy is 4.68 eV (4.8 along a, 5.1 along b and 4.1 along c). The plasmon is given for light polarised along b, where the crystal conducts best. That polarisation's ε₁ first rises through zero at 1.76 eV, but with an ε₂ of 14 that is too damped to count as a plasmon. The lowest zero that is sharp, or has little loss, is the plasmon at 16.51 eV.", "For light polarised along b, the ε₂ of the transitions between bands is already over 1 at 0.3 eV, the lowest energy that is looked at, so no onset is given. A clear window, in which it stays under 1 just above the plasmon, is looked for only where the plasmon lies under 5 eV.", "At 633 nm, depending on the polarisation, it reflects 41% along a, 47% along b and 45% along c, a contrast of 6 points.", "The absorption of a small sphere of it in water has no strong, clear peak between 0.5 and 5 eV, but rises to 56 μm² per μm³ by 5 eV. The sphere's plasmon needs ε₁ near −3.5 and a small ε₂.", "From 4.21 eV to 6.30 eV, ε₁ is negative for one polarisation and positive for another, and that is the widest of several such stretches. But to count as hyperbolic it has to be larger in size than ε₂ in both, and no such range is 0.05 eV wide. Within that stretch it comes nearest at 5.20 eV, where ε is −2.4 + 7.9i along a, 0.56 + 9.1i along b and 1.8 + 6.6i along c."]}, "run_times": {"this_property": ["r²SCAN single point with independent-particle optics (8 atoms, 384 k-points, 122 bands, k·p interpolation between the k-points): 2.2 min on 4 vCPUs (AMD EPYC)."]}}